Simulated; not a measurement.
{"material": "amorphous SiO₂/largely crystalline HfO₂ with an oxide layer of 75% W and 25% Ge", "family": "dipole layers between amorphous silica and largely crystalline hafnia", "design": {"dopant": "W", "codopant": "Ge", "share": 25}, "added_cations_1e14_per_cm2": {"Ge": 1.81, "W": 5.44}, "method": "Learned potentials made this structure. NEP89 quenched the two films, and PET-MAD relaxed them, and then, with every mass set to 25 u, melted the middle of the stack at 5000 K, held it at 3200 K for 4.5 ps, cooled it to 1400 K in 9 ps and then to 100 K, and relaxed it. r²SCAN at 500 eV (PAW, Γ point, dipole correction) then relaxed it for up to 12 steps, towards 0.12 eV/Å. Atoms tagged 0 stayed where the potentials put them, and those tagged 2 moved as one body. The undoped stacks' and crystalline oxides' values were calculated beforehand in the DFT code, with the same PAW files. A threshold shift is the vacuum step of a blank, which is the same stack with a layer of HfO₂, less this stack's.", "check_against_measurements": "This method missed its check: for six elements, differences between mean shifts were 0.32 V off, where 0.25 was allowed and predicting no change gives 0.44. That supports a large change's direction, and not its size. The other quantities are unchecked. No measured shift was compared for Ge. No measured shift was compared for W.", "limits": "There is no silicon channel, gate metal or fixed charge, and the layer was put at the interface by hand. The potentials have no explicit long-range electrostatics. PET-MAD's energies favour large dipoles more than r²SCAN's do, so it probably exaggerates differences between layers. The slab's free faces can set its gap. The melt's height is fixed by an assumed volume for each oxide, which the added thickness mostly repeats.", "note": "This is one small glass. Its step scatters from glass to glass by 0.6 to 1.2 V, depending on the layer, so only the mean of many is a prediction. A state's shares are as the DFT code divides it among the atoms, and another division would give other shares.", "zero_of_the_shifts": "The blank only adds HfO₂ to HfO₂, which should shift nothing, yet its vacuum step lies 0.26 ± 0.05 V from that of the stack with no layer, for an unknown cause. So the zero of these shifts is unsure by about that much, and those from the blank were mostly more negative than the measured ones.", "threshold_shift_of_all_cells_V": {"mean": -0.291, "standard_error": 0.09, "cells": 120, "mean_from_the_stack_with_no_layer": -0.028}, "r2SCAN": {"vacuum_step_hafnia_less_silica_eV": -1.874, "slab_gap_eV": 3.212, "highest_filled_state_shares": {"O": 0.95, "Si": 0.0, "Hf": 0.04, "Ge": 0.0, "W": 0.01}, "lowest_empty_state_shares": {"O": 0.36, "Si": 0.01, "Hf": 0.01, "Ge": 0.01, "W": 0.61}, "threshold_shift_V": 0.257, "largest_force_left_eV_per_angstrom": 0.106, "dopants": {"Ge": {"effective_coordination_number": 3.98, "oxygen_bond_angstrom": 1.747, "share_of_its_oxygens_on_Si": 0.5, "share_of_its_oxygens_on_Hf": 0.12}, "W": {"effective_coordination_number": 4.33, "oxygen_bond_angstrom": 1.827, "share_of_its_oxygens_on_Si": 0.08, "share_of_its_oxygens_on_Hf": 0.46}}, "Si_O_Si_bridges": 45, "oxygens_on_one_Si": 6, "O_O_bonds": 0}, "structure_from_the_learned_potentials": {"cell_angstrom": [10.5, 10.5, 30.0], "elements": "O O O O Si O Si O O O O O Si O O Si Si Si O Si Si O O O Si O Si O O Si O O O Si O O O O O Si Si O O Si O O O O O Si Si O O O O O O Si Si O Si O O O Si Si O O Si O O Si O O Hf Hf O O O O O O O O O Hf Hf O Hf O Hf Hf Hf Hf O O Hf O Hf O O O O O O O O Hf Hf O Hf Hf Hf O O O Hf O O O O O O Hf O Hf O O O O O O Hf Hf O O O Hf O O O O Hf Hf Ge W O O W O O O O O W W O W O O O W O O O O O O O O O O Ge O", "tags": "101100001101111010111001000011101101111100010001011101000000111001010010112112121122211212111222212212111212222211222221211211111212212111122212111111111111111111111111111111", "positions_angstrom": [[3.252, 8.201, 10.213], [8.443, 6.073, 7.68], [6.162, 4.726, 12.036], [5.584, 9.985, 12.024], [9.724, 2.888, 8.161], [2.887, 0.908, 7.866], [4.263, 3.494, 6.833], [10.034, 6.24, 5.67], [0.868, 9.26, 9.871], [2.249, 1.857, 10.348], [4.219, 4.968, 6.167], [10.061, 6.403, 10.225], [3.47, 1.785, 9.195], [4.719, 5.976, 10.261], [1.068, 5.034, 12.283], [7.697, 0.242, 5.691], [1.322, 1.14, 11.546], [8.454, 5.959, 6.047], [2.187, 5.192, 20.408], [2.345, 4.925, 13.335], [4.999, 5.845, 11.846], [3.634, 6.554, 8.028], [2.22, 6.694, 5.864], [10.198, 1.189, 11.262], [1.938, 1.7, 6.779], [7.77, 4.581, 5.456], [6.352, 8.117, 5.95], [4.83, 7.526, 5.806], [7.804, 5.325, 10.125], [6.049, 0.335, 10.697], [8.586, 3.407, 11.69], [3.028, 2.708, 6.077], [8.912, 8.819, 8.887], [9.069, 5.617, 9.15], [8.655, 2.882, 6.974], [8.964, 2.066, 9.313], [5.46, 7.307, 12.344], [3.578, 5.567, 12.539], [1.264, 1.733, 13.04], [8.787, 1.964, 10.917], [7.491, 9.409, 8.334], [9.236, 10.458, 5.247], [0.541, 7.594, 7.765], [1.938, 8.796, 10.978], [6.641, 9.567, 5.218], [3.904, 3.24, 8.426], [10.012, 4.357, 8.796], [6.582, 9.79, 9.598], [6.643, 8.289, 7.533], [3.428, 6.668, 9.601], [7.754, 4.823, 11.686], [4.576, 8.921, 14.241], [7.672, 0.173, 7.325], [1.267, 7.587, 11.82], [0.144, 10.117, 7.532], [0.609, 8.67, 5.363], [5.844, 3.1, 6.662], [0.024, 8.908, 8.613], [0.727, 7.261, 6.164], [7.322, 1.73, 5.139], [0.931, 6.156, 11.09], [9.871, 10.277, 14.669], [2.077, 5.864, 9.984], [1.306, 0.767, 5.607], [0.179, 10.134, 5.902], [5.724, 8.724, 13.048], [0.671, 2.4, 7.58], [8.376, 5.908, 12.753], [3.73, 6.478, 6.431], [7.495, 7.1, 5.404], [4.784, 1.158, 9.997], [7.357, 3.101, 6.045], [1.307, 2.301, 16.008], [3.732, 8.988, 16.96], [7.407, 7.158, 24.433], [0.779, 3.709, 20.693], [2.585, 7.313, 19.088], [8.555, 1.908, 24.861], [2.405, 10.461, 19.176], [8.881, 3.66, 23.048], [2.426, 8.858, 21.07], [7.259, 6.319, 15.434], [3.304, 5.405, 24.859], [0.907, 3.656, 22.855], [0.868, 8.908, 24.814], [3.782, 8.938, 19.435], [6.071, 3.541, 20.665], [8.556, 8.906, 24.861], [1.627, 1.296, 17.778], [6.156, 3.66, 22.849], [3.82, 5.517, 19.016], [6.208, 0.405, 20.731], [1.126, 10.493, 20.753], [7.407, 3.658, 24.435], [3.31, 8.912, 24.858], [6.114, 8.91, 24.802], [4.746, 8.91, 23.328], [10.347, 5.014, 17.762], [9.998, 8.909, 23.339], [3.31, 1.909, 24.857], [6.751, 2.11, 18.987], [3.626, 3.658, 23.04], [0.936, 7.251, 16.681], [5.035, 7.208, 19.243], [7.773, 3.712, 15.469], [3.631, 7.159, 23.048], [5.084, 0.106, 19.058], [4.746, 1.91, 23.328], [7.41, 0.157, 24.434], [0.866, 1.91, 24.816], [9.998, 1.91, 23.34], [2.16, 3.657, 24.438], [8.846, 1.728, 19.64], [10.308, 4.5, 15.448], [8.879, 7.162, 23.043], [6.11, 5.409, 24.805], [2.16, 7.158, 24.439], [6.157, 7.157, 22.847], [0.909, 7.161, 22.854], [4.926, 5.426, 21.185], [3.63, 0.161, 23.041], [5.06, 5.71, 17.22], [7.885, 4.849, 17.745], [2.165, 0.158, 24.44], [1.525, 2.615, 19.243], [9.006, 5.656, 19.41], [7.581, 2.003, 21.201], [10.422, 1.761, 21.218], [4.922, 1.902, 21.259], [0.862, 5.413, 24.806], [10.385, 7.215, 19.209], [8.552, 5.411, 24.858], [4.744, 5.408, 23.33], [6.264, 6.975, 20.744], [6.114, 1.911, 24.802], [7.893, 7.494, 19.609], [10.246, 5.559, 21.176], [1.303, 7.09, 20.65], [10.292, 8.99, 21.059], [8.883, 0.158, 23.049], [0.908, 0.158, 22.859], [6.158, 0.158, 22.848], [9.269, 8.937, 19.135], [9.994, 5.412, 23.334], [2.107, 2.077, 14.504], [9.055, 3.855, 16.698], [5.658, 3.173, 16.702], [7.926, 10.282, 19.806], [10.478, 9.019, 15.625], [9.287, 2.266, 17.489], [9.648, 7.565, 14.691], [2.071, 10.179, 11.79], [2.52, 5.003, 17.405], [1.958, 5.723, 14.713], [5.378, 1.625, 17.682], [1.17, 5.56, 16.402], [9.461, 3.659, 19.771], [3.181, 9.469, 15.36], [2.875, 3.502, 13.881], [3.575, 1.572, 17.423], [1.806, 8.572, 14.633], [6.079, 4.91, 16.014], [7.359, 5.195, 20.542], [5.099, 4.885, 14.635], [9.404, 9.041, 17.103], [10.378, 0.297, 19.065], [4.721, 3.76, 19.206], [7.35, 1.218, 11.156], [6.069, 0.532, 16.582], [5.249, 8.968, 21.115], [1.405, 10.071, 16.478], [3.25, 0.723, 14.803], [8.086, 7.046, 14.074], [7.226, 8.541, 13.663]]}, "structure_after_r2SCAN": {"cell_angstrom": [10.5, 10.5, 30.0], "elements": "O O O O Si O Si O O O O O Si O O Si Si Si O Si Si O O O Si O Si O O Si O O O Si O O O O O Si Si O O Si O O O O O Si Si O O O O O O Si Si O Si O O O Si Si O O Si O O Si O O Hf Hf O O O O O O O O O Hf Hf O Hf O Hf Hf Hf Hf O O Hf O Hf O O O O O O O O Hf Hf O Hf Hf Hf O O O Hf O O O O O O Hf O Hf O O O O O O Hf Hf O O O Hf O O O O Hf Hf Ge W O O W O O O O O W W O W O O O W O O O O O O O O O O Ge O", "tags": "101100001101111010111001000011101101111100010001011101000000111001010010112112121122211212111222212212111212222211222221211211111212212111122212111111111111111111111111111111", "positions_angstrom": [[3.266, 8.285, 10.171], [8.443, 6.073, 7.68], [6.262, 4.818, 11.987], [5.636, 10.087, 11.987], [9.724, 2.888, 8.161], [2.887, 0.908, 7.866], [4.263, 3.494, 6.833], [10.034, 6.24, 5.67], [0.846, 9.29, 9.877], [2.26, 1.889, 10.303], [4.219, 4.968, 6.167], [10.153, 6.429, 10.167], [3.478, 1.796, 9.172], [4.886, 6.168, 10.186], [1.194, 5.071, 12.226], [7.697, 0.242, 5.691], [1.348, 1.196, 11.509], [8.454, 5.959, 6.047], [2.465, 5.477, 20.17], [2.546, 5.04, 13.17], [5.168, 5.996, 11.766], [3.634, 6.554, 8.028], [2.22, 6.694, 5.864], [10.217, 1.226, 11.29], [1.938, 1.7, 6.779], [7.77, 4.581, 5.456], [6.352, 8.117, 5.95], [4.83, 7.526, 5.806], [7.867, 5.39, 10.102], [6.082, 0.413, 10.653], [8.654, 3.465, 11.67], [3.028, 2.708, 6.077], [8.91, 8.805, 8.88], [9.121, 5.65, 9.122], [8.655, 2.882, 6.974], [8.995, 2.06, 9.316], [5.708, 7.412, 12.305], [3.703, 5.805, 12.386], [1.376, 1.886, 12.958], [8.822, 2.01, 10.918], [7.491, 9.409, 8.334], [9.236, 10.458, 5.247], [0.541, 7.594, 7.765], [1.952, 8.851, 10.957], [6.641, 9.567, 5.218], [3.904, 3.24, 8.426], [10.012, 4.357, 8.796], [6.606, 9.827, 9.596], [6.643, 8.289, 7.533], [3.507, 6.75, 9.592], [7.852, 4.894, 11.652], [4.862, 9.031, 14.209], [7.672, 0.173, 7.325], [1.311, 7.625, 11.793], [0.144, 10.117, 7.532], [0.609, 8.67, 5.363], [5.844, 3.1, 6.662], [0.024, 8.908, 8.613], [0.727, 7.261, 6.164], [7.322, 1.73, 5.139], [1.012, 6.196, 11.046], [10.18, 10.45, 14.375], [2.191, 5.899, 9.985], [1.306, 0.767, 5.607], [0.179, 10.134, 5.902], [5.945, 8.846, 12.97], [0.671, 2.4, 7.58], [8.536, 6.003, 12.654], [3.73, 6.478, 6.431], [7.495, 7.1, 5.404], [4.803, 1.195, 9.958], [7.357, 3.101, 6.045], [1.645, 2.58, 15.793], [4.013, 9.253, 16.832], [7.727, 7.457, 24.15], [1.07, 3.988, 20.424], [2.889, 7.585, 18.851], [8.875, 2.208, 24.577], [2.701, 10.731, 18.903], [9.201, 3.959, 22.764], [2.717, 9.156, 20.807], [7.544, 6.574, 15.292], [3.624, 5.704, 24.575], [1.227, 3.955, 22.572], [1.188, 9.207, 24.53], [4.077, 9.221, 19.163], [6.383, 3.827, 20.372], [8.876, 9.206, 24.578], [1.878, 1.549, 17.528], [6.475, 3.96, 22.565], [4.121, 5.8, 18.815], [6.522, 0.694, 20.454], [1.427, 10.79, 20.475], [7.727, 3.957, 24.151], [3.63, 9.211, 24.574], [6.434, 9.209, 24.519], [5.066, 9.21, 23.044], [10.555, 5.282, 17.525], [10.318, 9.208, 23.055], [3.629, 2.208, 24.573], [7.048, 2.395, 18.695], [3.946, 3.957, 22.756], [1.261, 7.474, 16.468], [5.347, 7.512, 18.97], [7.978, 3.953, 15.19], [3.951, 7.458, 22.764], [5.389, 0.394, 18.789], [5.066, 2.209, 23.044], [7.73, 0.456, 24.151], [1.185, 2.209, 24.532], [10.318, 2.208, 23.056], [2.48, 3.956, 24.154], [9.146, 2.02, 19.348], [10.552, 4.713, 15.238], [9.199, 7.461, 22.759], [6.43, 5.708, 24.522], [2.48, 7.457, 24.155], [6.477, 7.456, 22.563], [1.229, 7.46, 22.57], [5.213, 5.732, 20.892], [3.95, 0.46, 22.757], [5.286, 6.001, 17.004], [8.115, 5.092, 17.516], [2.484, 0.457, 24.156], [1.817, 2.842, 19.024], [9.288, 5.944, 19.156], [7.878, 2.304, 20.906], [10.702, 2.042, 20.946], [5.237, 2.197, 20.978], [1.182, 5.712, 24.523], [10.68, 7.503, 18.94], [8.872, 5.71, 24.574], [5.063, 5.707, 23.046], [6.562, 7.284, 20.463], [6.434, 2.21, 24.518], [8.188, 7.793, 19.34], [10.535, 5.858, 20.901], [1.591, 7.386, 20.386], [10.593, 9.287, 20.778], [9.202, 0.457, 22.765], [1.228, 0.456, 22.575], [6.477, 0.457, 22.565], [9.567, 9.216, 18.858], [10.314, 5.711, 23.05], [2.398, 2.248, 14.289], [9.248, 4.118, 16.416], [5.893, 3.465, 16.452], [8.242, 10.577, 19.549], [10.789, 9.204, 15.341], [9.559, 2.537, 17.215], [9.935, 7.743, 14.456], [2.079, 10.234, 11.77], [2.752, 5.214, 17.272], [2.24, 5.811, 14.571], [5.639, 1.887, 17.42], [1.428, 5.77, 16.241], [9.751, 3.944, 19.526], [3.442, 9.68, 15.221], [3.189, 3.616, 13.58], [3.845, 1.821, 17.166], [2.108, 8.741, 14.438], [6.299, 5.193, 15.806], [7.647, 5.498, 20.278], [5.313, 5.238, 14.434], [9.726, 9.285, 16.825], [10.682, 0.574, 18.772], [5.02, 4.032, 18.936], [7.366, 1.301, 11.13], [6.302, 0.82, 16.28], [5.566, 9.263, 20.844], [1.703, 10.312, 16.224], [3.546, 0.897, 14.548], [8.346, 7.24, 13.891], [7.492, 8.734, 13.48]]}, "run_times": ["melt and quench of 2 cells with the learned potential PET-MAD, 64 runs (174 atoms): 2,269 to 6,109 s each on 4 vCPUs (AMD EPYC, Intel Xeon).", "r²SCAN relaxation, 127 runs (174 atoms): 127 to 1,361 s each on 16 vCPUs (AMD EPYC, Intel Xeon).", "HSE06 single point, 4 runs (174 atoms): 421 to 807 s each on 16 vCPUs (AMD EPYC, Intel Xeon)."]}